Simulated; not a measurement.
{"material": "amorphous As₃₉Ge₂₄Se₃₇", "nominal_atomic_percent": {"As": 39.0, "Ge": 24.0, "Se": 37.0}, "how_its_cells_were_made": "A learned potential (a NEP) cooled 6 melts of about 99 atoms (starting temperature 1200 K) at 0.7 K/ps, under 0.3 GPa, and another, PET-MAD, annealed them. VASP, in r²SCAN+rVV10 without spin, then relaxed each glass's atoms and volume at 0 K. The melts were cooled under a load, which was chosen to bring six trial glasses near their measured densities. So fast a quench leaves more disorder than a real glass has, and the composition may really crystallise or unmix.", "cell": "Number 6 of 6. One cell's values scatter about the glass's.", "atoms_in_the_cell": {"As": 38, "Ge": 24, "Se": 36}, "structure": {"method": "A learned potential's quench, last relaxed in r²SCAN+rVV10 by our DFT code.", "cubic_cell_side_angstrom": 13.925, "positions_angstrom": {"As": [[2.55, 11.38, 5.36], [13.75, 13.15, 5.8], [13.01, 5.18, 2.47], [10.15, 8.3, 12.31], [7.58, 11.54, 10.01], [6.33, 8.48, 3.33], [1.86, 11.14, 11.56], [11.09, 6.37, 3.56], [5.31, 5.19, 2.39], [11.35, 3.87, 5.84], [11.79, 0.16, 6.81], [10.21, 10.75, 12.4], [6.11, 9.07, 6.83], [8.95, 5.42, 2.8], [5.3, 12.43, 10.25], [13.45, 3.98, 4.54], [1.93, 10.17, 13.85], [9.21, 9.32, 1.91], [6.19, 0.81, 10.73], [12.14, 3.03, 1.62], [11.64, 6.26, 7.78], [4.87, 11.26, 6.43], [10.98, 2.43, 9.3], [1.31, 5.48, 5.74], [2.18, 12.39, 1.04], [12.98, 1.7, 3.62], [10.78, 1.65, 4.81], [1.13, 9.75, 6.52], [8.26, 8.1, 13.91], [0.95, 2.84, 7.99], [8.38, 13.36, 12.99], [8.64, 5.15, 10.66], [6.14, 0.45, 13.19], [7.65, 9.83, 5.03], [9.63, 8.25, 4.98], [7.75, 11.02, 12.43], [9.97, 11.4, 0.86], [8.51, 13.84, 10.52]], "Ge": [[2.81, 9.89, 8.38], [13.65, 13.47, 13.05], [7.38, 2.52, 13.68], [11.38, 10.06, 5.89], [6.51, 12.1, 4.74], [4.46, 4.68, 11.07], [9.96, 3.18, 2.77], [9.89, 9.71, 9.23], [9.36, 6.89, 7.03], [1.6, 0.7, 6.77], [12.72, 2.53, 10.95], [10.93, 4.85, 9.72], [1.61, 4.47, 12.89], [3.44, 2.73, 4.09], [5.0, 13.28, 7.95], [3.48, 7.82, 10.61], [5.76, 4.39, 0.07], [12.53, 2.36, 7.47], [2.8, 5.38, 2.18], [7.55, 4.12, 8.64], [6.0, 1.41, 6.67], [11.97, 11.3, 2.3], [4.84, 10.26, 2.36], [11.33, 8.12, 1.87]], "Se": [[12.11, 7.77, 13.58], [8.84, 2.91, 11.78], [2.0, 0.14, 13.11], [8.3, 7.81, 8.92], [0.95, 1.81, 10.21], [7.64, 0.09, 5.35], [5.85, 12.41, 2.5], [13.16, 9.32, 2.81], [8.02, 1.86, 8.09], [7.9, 5.08, 6.46], [2.29, 6.5, 0.19], [4.98, 7.74, 5.19], [5.62, 2.93, 3.18], [9.47, 11.06, 7.19], [5.14, 4.2, 8.89], [3.94, 3.1, 12.82], [10.85, 12.03, 4.21], [13.4, 11.52, 11.76], [8.91, 5.76, 0.43], [11.9, 1.03, 12.68], [2.6, 10.2, 3.27], [1.71, 6.8, 3.82], [1.92, 3.16, 2.3], [1.28, 9.11, 10.34], [3.59, 7.54, 8.15], [12.49, 4.82, 11.61], [13.69, 13.02, 1.58], [5.8, 6.15, 12.35], [3.37, 4.28, 5.88], [12.05, 8.42, 8.7], [2.25, 5.52, 10.64], [13.71, 11.49, 7.54], [4.36, 10.2, 13.91], [2.69, 13.45, 8.52], [8.53, 1.65, 1.64], [3.12, 0.54, 4.81]]}}, "density": {"method": "The volume that VASP's r²SCAN+rVV10 gave after the learned potential's quench.", "known_error": "It was about 4% under the measured density in 32 chalcogenide glasses and films.", "g_per_cm3": 4.57}, "thermal_conductivity": {"method": "Calculated by the harmonic theory of Allen and Feldman, in r²SCAN+rVV10 without spin, by our plane-wave PAW DFT code. That relaxed the cell's atoms again at its volume, to 0.003 eV/Å, and found its force constants by perturbation theory, at 300 eV and Γ. They were interpolated to 4×4×4 wavevectors, with the long-ranged forces of the Born charges. A mode's diffusivity sums its couplings to the others by the heat flux, and we gave that sum's delta function a Gaussian's standard deviation of 0.46 meV, which is four spacings of the lower half of the modes. The modes have Bose–Einstein statistics, and the structure is frozen at every temperature. Anharmonicity, the long free paths of sound waves, any electrons' heat and a film's interfaces are left out.", "known_error": "It usually reads low, and it failed its check on changes. For about 35 chalcogenide glasses and films at room temperature, it gave a median of about 0.75 of the measured value, and 0.6 to 1.15 for eight in ten. Most bulk selenides read about 0.7, as did Ge₂Sb₂Te₅, the best-measured film, while one laboratory's films and two Te-rich glasses mostly read high. It followed the changes among bulk Ge–Ga–Se glasses, but among like tellurides it did worse than assuming none. Other temperatures are unchecked, and many such glasses soften or crystallise below 600 K.", "at_300_k_w_per_m_k": 0.157, "along_x_y_and_z_at_300_k_w_per_m_k": [0.144, 0.163, 0.163], "by_temperature_w_per_m_k": {"100 K": 0.141, "150 K": 0.15, "200 K": 0.154, "250 K": 0.156, "300 K": 0.157, "400 K": 0.158, "500 K": 0.158, "600 K": 0.159}}, "dielectric_response": {"method": "Perturbation theory in r²SCAN+rVV10 by our DFT code, on one shifted k-point, with the ions' part from the harmonic modes at Γ. One soft mode can dominate that part in a cell.", "known_error": "These weren't checked against measurements, and defect levels in a quenched cell's gap can inflate them. In 99 chalcogenide cells the electronic constant was a median 6% above that of a method in VASP, and the static one 9%. In this cell, the program warned that the k-points may be too few for this response.", "electronic_dielectric_constant": 11.1, "static_dielectric_constant": 19.4, "mean_born_charges_e": {"As": 0.26, "Ge": 1.97, "Se": -1.59}}, "run_times": ["r²SCAN+rVV10 relaxation, perturbation theory with a field and Allen–Feldman sums in our DFT code (98 atoms): 954 s on 16 vCPUs (AMD EPYC)."]}